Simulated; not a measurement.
{"formula": "Bi6TaO12", "space_group": "R-3", "property": "plasma frequency and Fermi velocity", "method": {"name": "r²SCAN", "program": "The DFT code and BoltzTraP2 26.3.1", "known_error": "In our tests on 28 metals, its plasma frequencies missed the measured ones by 13% in the median and were mostly too high, most of all in the magnets Fe and FeSn, at 1.7 and 2.6 times the measured."}, "notes": ["BoltzTraP2 interpolated the bands from 376 irreducible k-points. The sums over the Fermi surface are at 300 K, without spin–orbit coupling. The plasma frequency is Drude's, unscreened. All electrons are taken to have one mean free path λ, which isn't calculated. Correlations that make electrons heavier are left out."], "structure": {"cell": {"a": 10.335, "c": 9.455}, "sites": [["Bi", "18f", 0.0464, 0.2412, 0.6627], ["Ta", "3a", 0, 0, 0], ["O", "18f", 0.0415, 0.1767, 0.8825], ["O", "18f", 0.0389, 0.2018, 0.3845]], "relaxed_in": "r²SCAN", "starting_structure": "a calculated one from the Alexandria database"}, "values": {"plasma_frequency_eV": 1.46, "rms_fermi_velocity_1e5_m_per_s": 1.51, "resistivity_times_mean_free_path_1e-16_ohm_m2": 40.0, "lowest_plasma_frequency_eV": 0.92, "highest_plasma_frequency_eV": 1.66, "resistivity_times_mean_free_path_along_best_axis_1e-16_ohm_m2": 32.1, "resistivity_times_mean_free_path_along_worst_axis_1e-16_ohm_m2": 78.8}, "ground_state": {"method": "r²SCAN", "program": "dft", "energy_above_hull_meV_per_atom": 48, "magnetic_order": "none"}, "notes_on_the_results": {"notes": ["The plasma frequency is 1.66 eV in the ab plane and 0.92 along c, with a root mean square of 1.46.", "The resistivity times λ is 32.1 × 10⁻¹⁶ Ω m² in the ab plane and 78.8 along c, with a harmonic mean of 40.0.", "The remaining notes are on the crystal's structure and ground state.", "The ground state's Fermi level lies about 0.2 eV below a gap of about 3.3 eV, with 1 hole between them for every 19 atoms."]}, "run_times": {"this_property": ["r²SCAN single point with band energies, 5 runs (19 atoms, 160 k-points): from 11 s (bands at 50 k-points) to 31 s (bands at 376 k-points) on 16 vCPUs (AMD EPYC), summing to 1.7 min.", "BoltzTraP2, band interpolation and Boltzmann transport, 3 runs (19 atoms, 5 bands): from 2 s (50 irreducible k-points) to 3 s (138 irreducible k-points) on 4 vCPUs (AMD EPYC), summing to 7 s.", "Together these used 28 vCPU-minutes."]}}